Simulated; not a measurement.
{"formula": "RbYbBr3", "space_group": "Pnma", "property": "refractive index and optical absorption", "method": {"name": "r²SCAN with spin–orbit coupling, by independent particles, with the shift that would give HSE06's gap without the coupling, and without excitons, local fields or phonons", "program": "dft", "known_error": "We have no test on compounds of ytterbium, and in our tests on 54 other crystals with direct gaps over 1.2 eV, it missed the refractive index measured below the gap by 3% on average."}, "notes": ["Each transition is smeared by 0.1 eV, which limits how well an onset is placed.", "HSE06 puts ytterbium's filled 4f levels too high, so a gap that starts from them is too narrow, and far too narrow with the coupling.", "The remaining notes are on the crystal's structure and ground state.", "r²SCAN binds trivalent Yb too weakly, by about 0.6 eV for each Yb atom beyond its usual error, and divalent YbCl₂ by 0.4, in our tests against measurement.", "r²SCAN puts ytterbium's filled 4f states too high, so the real gap may be much wider than r²SCAN's.", "With spin–orbit coupling a gap in r²SCAN+rVV10 is usually too narrow, so it needn't be nearer the real one than the gap without."], "caution": "Some of these results are doubtful; see the notes after them.", "values": {"refractive_index_at_long_wavelengths": 1.75, "electronic_permittivity": 3.05, "refractive_index_at_589_nm": 1.8, "refractive_index_at_589_nm_by_polarisation": {"along a": 1.8, "along b": 1.8, "along c": 1.79}, "birefringence_at_long_wavelengths": 0.009, "birefringence_at_589_nm": 0.012, "abbe_number": null, "onset_of_direct_absorption_at_1_per_μm_eV": 3.14, "onset_above_band_gap_eV": 0.64, "onset_of_direct_absorption_at_10_per_μm_eV": 3.68, "direct_absorption_at_589_nm_per_μm": 0, "efficiency_of_an_ideal_solar_cell_0.5_μm_thick_by_direct_absorption_percent": 6.4}, "structure": {"cell": {"a": 8.016, "b": 11.112, "c": 7.632}, "sites": [["Rb", "4c", 0.0715, 0.25, 0.4767], ["Yb", "4a", 0, 0, 0], ["Br", "4c", 0.4871, 0.25, 0.5842], ["Br", "8d", 0.198, 0.5422, 0.6931]], "relaxed_in": "r²SCAN+rVV10", "starting_structure": "a calculated one from the Materials Project"}, "ground_state": {"method": "r²SCAN+rVV10", "program": "dft", "energy_above_hull_meV_per_atom": 9, "magnetic_order": "none"}, "notes_on_the_results": {"notes": ["The shift to HSE06's gap, of 2.10 eV, is probably set by d or f levels. It would then be false for the other transitions, and this spectrum far from the real one.", "Every transition is moved up by 2.10 eV, which without the coupling would make the least direct gap 3.06 eV, as in HSE06. The coupling narrows r²SCAN's least direct gap by 0.56 eV, to 0.40 eV, which the shift makes 2.50 eV. It narrows r²SCAN's band gap by 0.56 eV, and the same change turns the 3.06 eV in HSE06 into 2.50 eV.", "Direct absorption that is under 1 per μm, but can still matter in a thick piece, begins at the least direct gap of 2.50 eV.", "The polarisations' onsets lie close together: their spread, from where one reaches 1 per μm to where all do, is 0.04 eV.", "Up to 9 eV, the mean ε₂, smoothed, has peaks of 1.1 at 3.8 eV and 0.74 at 5.1 eV.", "The mean index rises by 0.0585 from 656 to 486 nm, for an Abbe number of 13.6, which doesn't count, since the crystal absorbs at or near those wavelengths.", "Sunlight (AM1.5G) offers 6.2 mA/cm² above the band gap of 2.50 eV, of which a film 500 nm thick on a mirror, with no reflection at its front, absorbs 3.2. With only the radiative loss of a perfect absorber with that gap, a film's efficiency would be 6.4%. That is as uncertain as the absorption near the edge.", "Without the coupling, by the same functional and shift, absorption would reach 1 per μm at 3.69 eV, which is 0.63 eV above its band gap of 3.06 eV; the index at 589 nm would be 1.77; the Abbe number would be 23.8; a film's efficiency would be 1.7%.", "The shift exceeds the unshifted direct gap with the coupling, so the strength of the absorption near the edge is uncertain. r²SCAN misplaces the f levels of Yb, so the transitions from or to them are unreliable.", "The remaining notes are on the crystal's structure and ground state.", "The crystal lies 9 meV per atom above another structure of this formula, one from Alexandria in space group Cmcm."]}, "run_times": {"this_property": ["r²SCAN single point (20 atoms, 18 k-points): 27 s on 4 vCPUs (AMD EPYC).", "r²SCAN single point (20 atoms, 72 k-points): 18 s on 16 vCPUs (AMD EPYC).", "r²SCAN single point with band energies, 2 runs (20 atoms, 36 k-points): 21 s (bands at 14 k-points) and 30 s (bands at 72 k-points) on 16 vCPUs (AMD EPYC).", "HSE06 single point with band energies (20 atoms, 24 k-points, bands at 5 k-points): 4.6 min on 32 vCPUs (AMD EPYC).", "r²SCAN+SOC single point with band energies (20 atoms, 24 k-points, with a search for the band edges over many further k-points): 20 min on 16 vCPUs (AMD EPYC).", "r²SCAN+SOC single point with independent-particle optics (20 atoms, 64 k-points, 512-point k-mesh for the optics, 272 empty bands): 84 min on 32 vCPUs (AMD EPYC).", "r²SCAN single point with independent-particle optics, 2 runs (20 atoms, 136 empty bands): 12 min (64 k-points, 512-point k-mesh for the optics) and 15 min (72 k-points) on 16 vCPUs.", "Together these used 60 vCPU-hours."]}}